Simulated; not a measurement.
{"formula": "LaCu2AlSn", "space_group": "P4/nmm", "property": "relaxed structure and formation energy", "method": {"name": "r²SCAN", "program": "dft", "known_error": "On alloys and other crystals with few anions or none in our tests, it missed measured formation enthalpies by 0.05 eV per atom and volumes by 1.5% on average. Its competing phases and elements may have used any of our builds. Put on one zero, their energies agreed within 0.13 meV per atom in nine of ten, but about one magnetic run in fifty ended in another state."}, "notes": ["A learned potential took the relaxation's first steps, and DFT finished it. No distortion of lower symmetry was looked for, except any that an order of spins or orbitals brings, so the crystal may be unstable against one.", "The values with spin–orbit coupling rest on a further run, with no atom moved. All the others leave it out.", "The hull is built from a list of measured and predicted phases of these elements, in the same method. Most of those were relaxed by a learned potential and then loosely by DFT, which in a few left the potential's cell as it was.", "In our tests the cohesive energies of 22 transition metals missed by 0.4 eV per atom on average, and a compound carries its elements' errors in proportion.", "The states at the Fermi level are averaged over about 0.1 eV.", "A label such as Cu1 counts that element's sites, in the structure's order.", "The formation energy is relative to double hcp La, fcc Cu, fcc Al and grey Sn.", "Our list of phases has no other structure of this formula, so none was compared.", "r²SCAN puts grey tin, the reference for Sn, about 0.1 eV per atom too far below white tin, the metal (against the real difference in Mehl et al., arXiv:2010.07168). So a metal's formation energy can be about 0.1 eV too high for each Sn atom, as our fit to measured intermetallics also finds, with a wide scatter. That changes its energy above the hull only where elemental Sn is a competing phase."], "values": {"formation_energy_eV_per_atom": -0.495, "energy_above_hull_meV_per_atom": 41, "cohesive_energy_eV_per_atom": 4.21, "band_gap_eV": 0.0, "states_at_fermi_level_per_eV_per_atom": 0.4, "unenhanced_sommerfeld_coefficient_mJ_per_K2_per_mol_of_atoms": 0.93, "density_g_per_cm3": 6.84, "volume_Å3_per_atom": 19.99, "magnetic_order": "none", "formation_energy_with_spin_orbit_eV_per_atom": -0.496, "band_gap_with_spin_orbit_eV": 0.0, "states_at_fermi_level_with_spin_orbit_per_eV_per_atom": 0.4, "dimensions_of_bonding": 3, "is_polar": false, "nearest_neighbours_Å": {"Cu–Al": 2.51, "Cu–Sn": 2.59, "La–Sn": 3.32}, "neighbours": {"La": "4 Sn at 3.32 Å, 8 Cu (4 at 3.37 and 4 at 3.43 Å) and 4 Al at 3.39 Å", "Cu1": "4 Sn at 2.61 Å, 4 Cu at 3.09 Å and 4 La at 3.43 Å", "Cu2": "4 Al at 2.51 Å, 1 Sn at 2.59 Å and 4 La at 3.37 Å", "Al": "4 Cu at 2.51 Å, 4 Al at 3.09 Å and 4 La at 3.39 Å", "Sn": "5 Cu (1 at 2.59 and 4 at 2.61 Å) and 4 La at 3.32 Å"}, "lowest_mixture_of_other_formulas": [{"formula": "LaCu6Al5", "space_group": "Fddd", "share_of_atoms": 0.379, "formation_energy_eV_per_atom": -0.406, "structure_is_by_analogy": true}, {"formula": "La3Cu2Sn4", "space_group": "C2/m", "share_of_atoms": 0.379, "formation_energy_eV_per_atom": -0.714, "structure_is_from": "Alexandria"}, {"formula": "LaCu9Al4", "space_group": "I4/mcm", "share_of_atoms": 0.147, "formation_energy_eV_per_atom": -0.324, "structure_is_by_analogy": true}, {"formula": "LaCuSn", "space_group": "P6_3/mmc", "share_of_atoms": 0.095, "formation_energy_eV_per_atom": -0.668, "structure_is_from": "the Materials Project"}], "energy_above_that_mixture_meV_per_atom": 41}, "structure": {"origin_choice": 2, "cell": {"a": 4.367, "c": 10.48}, "sites": [["La", "2c", 0.25, 0.25, 0.253], ["Cu", "2a", 0.75, 0.25, 0], ["Cu", "2c", 0.25, 0.25, 0.6174], ["Al", "2b", 0.75, 0.25, 0.5], ["Sn", "2c", 0.25, 0.25, 0.8644]], "relaxed_in": "r²SCAN", "before_relaxation": {"source": "a calculated one from the Open Quantum Materials Database", "space_group": "P4/nmm", "origin_choice": 2, "cell": {"a": 4.387, "c": 10.456}, "sites": [["La", "2c", 0.25, 0.25, 0.2537], ["Cu", "2a", 0.75, 0.25, 0], ["Cu", "2c", 0.25, 0.25, 0.616], ["Al", "2b", 0.75, 0.25, 0.5], ["Sn", "2c", 0.25, 0.25, 0.8623]]}}, "notes_on_the_results": {"notes": ["No lower state came from starting with parallel or opposed spins."]}, "run_times": {"relaxation_and_ground_state": ["The learned potential PET-MAD, first guess at the structure, which DFT may not use (10 atoms): 11 s on 4 vCPUs (AMD EPYC).", "r²SCAN single point, 8 runs (10 atoms): from 8 s (192 k-points, light settings) to 24 s (192 k-points, spin-polarised, light settings) on 4 vCPUs (AMD EPYC), summing to 1.8 min.", "r²SCAN single point, 4 runs (20 atoms, spin-polarised, light settings): from 12 s (98 k-points) to 23 s (96 k-points) on 16 vCPUs (AMD EPYC), summing to 66 s.", "r²SCAN relaxation (10 atoms, 196 k-points, 5 steps): 10 s on 16 vCPUs (AMD EPYC).", "r²SCAN single point with band energies (10 atoms, 256 k-points, bands at 115 k-points): 11 s on 16 vCPUs (AMD EPYC).", "r²SCAN single point with density of states (10 atoms, 147 k-points, 1,176-point k-mesh for the density of states): 8 s on 16 vCPUs (AMD EPYC).", "r²SCAN+SOC single point with density of states (10 atoms, 147 k-points, 1,176-point k-mesh for the density of states): 27 s on 16 vCPUs (AMD EPYC).", "Together these used 41 vCPU-minutes."]}}